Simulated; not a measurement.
{"formula": "Cu2BeSiTe4", "space_group": "I-42m", "property": "point defect", "of": {"defect": "Ni on Cu's site"}, "method": {"name": "r²SCAN+rVV10 supercell at one k-point, searched from several starting structures in PBEsol, corrected for its size, and set against HSE06's band edges", "program": "VASP 6.6.1, with our DFT code for the band edges and the permittivity, and pydefect 0.10.1 for the correction", "known_error": "Twenty-nine levels of Ti to Cu, nearly all in tetrahedral semiconductors, were 0.2 eV from measured ones on average, but both in gaps of over 3.5 eV were 0.8 too high; formation energies were 0.5 eV off for Schottky and Frenkel pairs, nearly all in halides, and a like calculation of neutral oxygen vacancies was 0.8 eV off."}, "notes": ["Charges from +3 to −1 were calculated, in a supercell of 48 atoms whose images lie 10.9 Å apart. There, at one mean-value k-point, away from Γ, VASP relaxed 23 defect structures with PBEsol, and then, with r²SCAN+rVV10, the best at each charge that the defect held. A relaxation stops, often at its first step in the second functional, once it is predicted to gain under 4 meV more in the first or 8 meV in the second, and that gain is counted. One that runs out of steps may have up to 50 meV left. The size correction (after Kumagai and Oba) uses a static permittivity of 11.9 to 12.0 by axis.", "Where Ni has a partly filled d or f shell, its levels are less sure, since r²SCAN misplaces such a shell.", "The remaining notes are on the crystal's structure and ground state.", "The ground state's two gaps alone don't show whether spin–orbit coupling has inverted the bands.", "r²SCAN+rVV10 puts Cu's and Ag's filled d levels too high, so such a compound's gap is typically 0.6 to 1.1 eV too narrow, and can close.", "With spin–orbit coupling a gap in r²SCAN+rVV10 is usually too narrow, unless the bands are inverted, so it needn't be nearer the real one than the gap without."], "caution": "Some of these results are doubtful; see the notes after them.", "values": {"host_band_gap_eV": 0.82, "stable_charges": [1, 0, -1], "transition_levels": [{"charges": "+1/0", "above_valence_band_eV": 0.1, "below_conduction_band_eV": 0.72}, {"charges": "0/-1", "above_valence_band_eV": 0.76, "below_conduction_band_eV": 0.05}], "formation_energy_with_fermi_level_at_valence_band_top_eV": {"+1": 1.25, "0": 1.35, "-1": 2.11}, "formation_energy_with_fermi_level_in_mid_gap_eV": 1.35, "growth_for_these_energies": {"favours_the_defect": "most", "chemical_potentials_from_elements_at_0_K_eV": {"Ni": -1.05, "Cu": -0.1}, "in_equilibrium_with": ["the phases into which the crystal would decompose, in its place", "solid Cu₄Si from our own calculations", "solid Si₂Te₃ from our own calculations", "solid Cu₃SiTe₄ from Alexandria", "solid NiSi₂ from the Materials Project"]}, "unpaired_electrons": {"+1": 2, "0": 1, "-1": 0}}, "structure": {"cell": {"a": 5.786, "c": 11.838}, "sites": [["Cu", "4d", 0, 0.5, 0.25], ["Be", "2a", 0, 0, 0], ["Si", "2b", 0, 0, 0.5], ["Te", "8i", 0.244, 0.244, 0.1245]], "relaxed_in": "r²SCAN+rVV10", "starting_structure": "a calculated one, made by putting other elements into a structure from the Materials Project or the Crystallography Open Database and relaxing it with the learned potential PET-OMat"}, "ground_state": {"method": "r²SCAN+rVV10", "program": "our DFT code", "energy_above_hull_meV_per_atom": 33, "magnetic_order": "none"}, "notes_on_the_results": {"notes": ["Aligned by the mean electrostatic potential, HSE06's valence-band top lies 0.42 eV below r²SCAN+rVV10's, and its conduction-band bottom 0.08 eV above r²SCAN+rVV10's, whose gap is 0.31 eV with the supercell's settings. These values leave out spin–orbit coupling, which narrows the ground state's gap by 0.16 eV. Unless it is said below, a deep level stays put while those edges move, so its depth changes by that edge's shift.", "At a charge of +1, with two unpaired electrons and 57% of the atoms' spin on one Ni, it has 4 Te at 2.51 Å, where Cu had 4 Te at 2.53 Å. At a charge of 0, with one unpaired electron and 75% of the atoms' spin on one Ni, it has 4 Te at 2.48 to 2.51 Å, where Cu had 4 Te at 2.53 Å. At a charge of −1, it has 4 Te at 2.44 Å, where Cu had 4 Te at 2.53 Å.", "These energies put the crystal 33 meV per atom above its competing phases of other formulas, so it is taken as level with them, which narrows the chemical potentials' range or fixes them.", "These numbers aren't settled, and are only for information. With the Fermi level at the valence-band top, the formation energy came out at 3.82 eV at a charge of +3.", "The level (+1/0) lies inside r²SCAN's own valence band, and would leave the gap if it moved with that edge to HSE06's. The level (0/−1) lies inside r²SCAN's own conduction band, and would leave the gap if it moved with that edge to HSE06's. The level (+1/0) lies so near the valence-band top that the charge +1 may not be stable. The level (0/−1) lies so near the conduction-band bottom that the charge −1 may not be stable. Only the nearest neighbours are listed, so longer bonds may be left out."]}, "run_times": {"this_property": ["Our DFT code, r²SCAN single point, 2 runs (8 atoms): 6 s (75 k-points) and 17 s (200 k-points) on 4 vCPUs.", "Our DFT code, r²SCAN single point with band energies, 3 runs (8 atoms): from 8 s (5×5×5 k-mesh, bands at 4 k-points) to 18 s (147 k-points, bands at 71 k-points) on 4 vCPUs, summing to 35 s.", "Our DFT code, HSE06 single point with band energies (8 atoms, 75 k-points, bands at 3 k-points): 89 s on 16 vCPUs (AMD EPYC).", "Our DFT code, HSE06 single point (8 atoms, 75 k-points): 22 s on 16 vCPUs (AMD EPYC).", "Our DFT code, r²SCAN DFPT Γ-point phonons, permittivity and Born charges with their ground state (8 atoms, 200 k-points, further k-points of its own for the field's response): 2.7 min on 4 vCPUs (AMD EPYC 9R45).", "pydefect, finite-size charge corrections, 24 runs: 1 to 3 s each on 4 vCPUs (AMD EPYC), summing to 55 s.", "Its runs, timed or not, include those on the perfect crystal, and any on an element, but not those behind its hull of competing phases."]}}